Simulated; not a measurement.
{"formula": "Y2Si3O3N4", "space_group": "P-42_1m", "property": "elastic stiffness", "method": {"name": "r²SCAN, from the stresses under strains of about 1% with the atoms relaxed, at 0 K", "program": "dft", "known_error": "In our tests of r²SCAN on semiconductors and insulators without moments, the bulk modulus was typically 6% from the measured one (167 crystals), and the shear modulus 4%, mostly too high (57)."}, "notes": ["The constants are the independent ones, in Voigt's notation, with x along a and y in the plane of a and b.", "The first three moduli are a polycrystal's, as Hill's means of Reuss's and Voigt's bounds, and they give the sound speeds and the Debye temperature. The hydrostatic bulk modulus is a single crystal's, in the limit of zero pressure. The minimum conductivity is Cahill's estimate of what vibrations alone would carry in the same solid fully disordered, at high temperature, and isn't the crystal's.", "An elastically stable crystal can still have unstable vibrations.", "The remaining notes are on the crystal's structure and ground state.", "The gap in r²SCAN is typically 20 to 30% too narrow, by our tests."], "values": {"bulk_modulus_GPa": 171, "shear_modulus_GPa": 102, "young_modulus_GPa": 255, "poisson_ratio": 0.25, "elastically_stable": true, "elastic_constants_GPa": {"C11": 325, "C12": 126, "C13": 87.9, "C33": 293, "C44": 86.6, "C66": 128}, "density_g_per_cm3": 4.3, "hydrostatic_bulk_modulus_GPa": 170, "bulk_modulus_bounds_GPa": [170, 172], "shear_modulus_bounds_GPa": [100, 103], "universal_anisotropy_index": 0.14, "bulk_over_shear_modulus": 1.68, "young_moduli_along_x_y_z_GPa": [266, 266, 258], "linear_compressibilities_along_x_y_z_per_TPa": [1.76, 1.76, 2.36], "longitudinal_sound_speed_km_per_s": 8.44, "transverse_sound_speed_km_per_s": 4.86, "mean_sound_speed_km_per_s": 5.4, "debye_temperature_K": 707, "minimum_lattice_thermal_conductivity_W_per_m_K": 2.0}, "structure": {"cell": {"a": 7.591, "c": 4.903}, "sites": [["Y", "4e", 0.1702, 0.6702, 0.4965], ["Si", "2a", 0, 0, 0], ["Si", "4e", 0.3551, 0.8551, 0.0549], ["O", "2c", 0, 0.5, 0.8165], ["O", "4e", 0.3688, 0.8688, 0.7218], ["N", "8f", 0.0766, 0.1677, 0.7928]], "relaxed_in": "r²SCAN", "starting_structure": "a calculated one from the Materials Project"}, "ground_state": {"method": "r²SCAN", "program": "dft", "energy_above_hull_meV_per_atom": 26, "magnetic_order": "none"}, "run_times": {"this_property": ["r²SCAN relaxation in a fixed cell for the elastic constants (24 atoms, 72 k-points, 5 steps): 4 s on one H100 GPU.", "r²SCAN relaxation in a fixed cell for the elastic constants, 4 runs (24 atoms, 72 k-points): from 41 s to 1.8 min (both of those: 5 steps) on 4 vCPUs, summing to 5.1 min.", "Together these used 20 vCPU-minutes and 4 s of an H100."]}}